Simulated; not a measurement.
{"formula": "Nd3Co3Ga", "space_group": "Cmcm", "property": "altermagnetism and spin splitting", "method": {"name": "r²SCAN", "program": "our DFT code", "known_error": "Its classing of a given order agreed with a second analysis for all 137 antiferromagnets in our tests, so it is as sure as the calculated order and structure."}, "notes": ["These values belong to the calculated collinear order, which may well not be the real one, and another order would have others.", "The class leaves out the moments of the 4f electrons that are held in the core, and so holds only while those have no order of their own.", "The remaining notes are on the crystal's structure and ground state.", "Nd is calculated as trivalent, with its 4f electrons held in the core, so their moment and levels are left out. Its PAW file is pslibrary's, regenerated with an added f projector that was set by agreement with VASP.", "r²SCAN puts the magnetic metals Cr, Fe and Co too low in energy beside many of their compounds, so one that has been made can seem unstable, most of all where that element is among its competing phases.", "r²SCAN can give a metal moments that are too large, or that the real one lacks, and can choose the wrong order."], "caution": "The crystal's structure or ground state is in some doubt; see the notes after the results.", "values": {"is_altermagnet_without_4f_moments": false, "largest_spin_moment_within_a_sphere_without_4f_moments_μB": 1.52, "best_other_order_less_best_altermagnet_meV_per_magnetic_atom": -105}, "structure": {"cell": {"a": 4.307, "b": 10.706, "c": 12.68}, "sites": [["Nd", "4c", 0, -0.0216, 0.25], ["Nd", "8f", 0, 0.267, 0.1067], ["Co", "4c", 0, 0.6556, 0.25], ["Co", "8f", 0, 0.4369, 0.5852], ["Ga", "4a", 0, 0, 0]], "relaxed_in": "r²SCAN", "starting_structure": "a calculated one from the Materials Project"}, "ground_state": {"method": "r²SCAN", "program": "our DFT code", "energy_above_hull_meV_per_atom": 62, "magnetic_order_without_4f_moments": "antiferromagnetic"}, "notes_on_the_results": {"notes": ["In the calculated order, spins are parallel out to 5.00 Å, and opposed in all of the Co2–Co2 pairs at 5.03 Å and in all of the Co1–Co2 pairs at 5.29 Å. An element's sites are numbered as they come in the structure. The real crystal's pattern can be another.", "It isn't an altermagnet, since a translation takes one spin's atoms to the other's, which makes the two spins' bands the same at every k-point. Of the orders that were searched, the best altermagnet lies 105 meV per Co higher. That compares the best order of each sort on the structure and k-points of the search's rougher runs, and so leaves out what each gains by relaxing.", "The remaining notes are on the crystal's structure and ground state.", "The crystal's relaxation moved far from the starting structure."]}}